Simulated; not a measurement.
{"formula": "BaAgAuSnSe4", "space_group": "C2", "property": "relaxed structure and formation energy", "method": {"name": "r²SCAN+rVV10", "program": "dft", "known_error": "On compounds with a large volume per atom in our tests, it missed measured formation enthalpies by 0.06 eV per atom and volumes by 1.7% on average. Its competing phases and elements may have used any of our builds. Put on one zero, their energies agreed within 0.13 meV per atom in nine of ten, but about one magnetic run in fifty ended in another state."}, "notes": ["A learned potential took the relaxation's first steps, and DFT finished it. No distortion of lower symmetry was looked for, except any that an order of spins or orbitals brings, so the crystal may be unstable against one.", "The values with spin–orbit coupling rest on a further run, with no atom moved. All the others leave it out.", "The hull is built from a list of measured and predicted phases of these elements, in the same method. Most of those were relaxed by a learned potential and then loosely by DFT, which in a few left the potential's cell as it was.", "In our tests the cohesive energies of 22 transition metals missed by 0.4 eV per atom on average, and a compound carries its elements' errors in proportion.", "A label such as Se1 counts that element's sites, in the structure's order.", "Our list of phases has no other structure of this formula, so none was compared.", "r²SCAN+rVV10 puts Cu's and Ag's filled d levels too high, so such a compound's gap is typically 0.6 to 1.1 eV too narrow, and can close."], "caution": "Some of these results are doubtful; see the notes after them.", "structure": {"cell": {"a": 10.157, "b": 8.412, "c": 7.007, "beta": 130.7}, "sites": [["Ag", "2a", 0, 0, 0], ["Ba", "2b", 0, 0.3293, 0.5], ["Au", "2a", 0, 0.6582, 0], ["Sn", "2b", 0, 0.8307, 0.5], ["Se", "4c", 0.189, 0.6562, 0.896], ["Se", "4c", 0.1906, 0.0087, 0.4785]], "relaxed_in": "r²SCAN+rVV10", "before_relaxation": {"source": "a calculated one from the Open Quantum Materials Database", "space_group": "C2", "cell": {"a": 10.451, "b": 8.525, "c": 7.002, "beta": 129.88}, "sites": [["Ag", "2a", 0, 0, 0], ["Ba", "2b", 0, 0.3272, 0.5], ["Au", "2a", 0, 0.6498, 0], ["Sn", "2b", 0, 0.8283, 0.5], ["Se", "4c", 0.1834, 0.649, 0.8908], ["Se", "4c", 0.1853, 0.0082, 0.4733]]}}, "values": {"formation_energy_eV_per_atom": -0.833, "energy_above_hull_meV_per_atom": 13, "cohesive_energy_eV_per_atom": 3.77, "band_gap_eV": 0.5, "gap_is_direct": false, "least_direct_gap_eV": 0.57, "density_g_per_cm3": 6.41, "volume_Å3_per_atom": 28.37, "magnetic_order": "none", "formation_energy_with_spin_orbit_eV_per_atom": -0.824, "band_gap_with_spin_orbit_eV": 0.48, "least_direct_gap_with_spin_orbit_eV": 0.55, "dimensions_of_bonding": 3, "is_polar": true, "nearest_neighbours_Å": {"Au–Se": 2.46, "Sn–Se": 2.53, "Ag–Se": 2.56, "Ba–Se": 3.38}, "neighbours": {"Ag": "4 Se (2 at 2.56 and 2 at 3.04 Å, the nearest two 177° apart) and 1 Au at 2.88 Å [AgSe₄, with angles of 84, 95, 129 and 177°]", "Ba": "8 Se at 3.38 to 3.55 Å [BaSe₈ triangular dodecahedron]", "Au": "4 Se (2 at 2.46 and 2 at 3.14 Å, the nearest two 179° apart) and 1 Ag at 2.88 Å [AuSe₄, with angles of 88, 92, 133 and 179°]", "Sn": "4 Se (2 at 2.53 and 2 at 2.57 Å) [SnSe₄ tetrahedron]", "Se1": "1 Au at 2.46 Å, 1 Sn at 2.57 Å (Au–Se–Sn 98°), 1 Ag at 3.04 Å and 2 Ba at 3.46 and 3.55 Å", "Se2": "1 Sn at 2.53 Å, 1 Ag at 2.56 Å (Sn–Se–Ag 96°), 1 Au at 3.14 Å and 2 Ba at 3.38 and 3.40 Å"}, "shortest_distances_of_other_pairs_Å": {"Ag–Sn": 3.78, "Au–Sn": 3.79}, "lowest_mixture_of_other_formulas": [{"formula": "BaAg2SnSe4", "space_group": "I222", "share_of_atoms": 0.5, "formation_energy_eV_per_atom": -0.864, "structure_is_from": "the Materials Project"}, {"formula": "BaAu2SnSe4", "space_group": "C222_1", "share_of_atoms": 0.5, "formation_energy_eV_per_atom": -0.826, "structure_is_by_analogy": true}], "energy_above_that_mixture_meV_per_atom": 13}, "notes_on_the_results": {"notes": ["With a gap as narrow as this crystal's, r²SCAN+rVV10 can put the wrong valley lowest, as it does in Ge.", "Through its 4 Se, Ag shares edges with 4 Ba, and corners with 4 Au and 4 Sn. Through its 8 Se, Ba shares edges with 4 Ag, 4 Au and 2 Sn, and corners with 8 Ba and 4 Sn. Through its 4 Se, Au shares edges with 4 Ba, and corners with 4 Ag and 4 Sn. Through its 4 Se, Sn shares edges with 2 Ba, and corners with 4 Ag, 4 Ba and 4 Au.", "The formation energy is relative to fcc Ag, bcc Ba, fcc Au, grey Sn and trigonal Se.", "No moments survive from a start with parallel spins.", "The band gap is indirect, from the zone-boundary point k = (0, 1, 0) to Γ. The least direct gap lies at the zone-boundary point k = (0, 1, 0). Here k is in the reciprocal axes of the conventional cell."]}, "run_times": {"relaxation_and_ground_state": ["The learned potential PET-MAD, first guess at the structure, which DFT may not use (8 atoms): 19 s on 4 vCPUs (AMD EPYC).", "r²SCAN+rVV10 single point, 3 runs (8 atoms): from 15 s (60 k-points) to 28 s (180 k-points) on 4 vCPUs (AMD EPYC), summing to 65 s.", "r²SCAN+rVV10 single point (8 atoms, 6×6×6 k-mesh): 15 s on 16 vCPUs (AMD EPYC).", "r²SCAN+rVV10 relaxation (8 atoms, 100 k-points, 7 steps): 16 s on 16 vCPUs (AMD EPYC).", "r²SCAN+rVV10 single point with band energies (8 atoms, 100 k-points, bands at 150 k-points): 24 s on 16 vCPUs (AMD EPYC).", "r²SCAN+rVV10 single point with band energies (8 atoms, 100 k-points, bands at 10 k-points): 22 s on 4 vCPUs (AMD EPYC).", "r²SCAN+rVV10+SOC single point with band energies (8 atoms, 60 k-points, bands at 11 k-points): 21 s on 16 vCPUs (AMD EPYC).", "Together these used 27 vCPU-minutes."]}}